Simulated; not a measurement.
{"formula": "Mn3Fe13", "space_group": "Amm2", "property": "plasma frequency and Fermi velocity", "method": {"name": "r²SCAN", "program": "The DFT code and BoltzTraP2 26.3.1", "known_error": "In our tests on 28 metals, its plasma frequencies missed the measured ones by 13% in the median and were mostly too high, most of all in the magnets Fe and FeSn, at 1.7 and 2.6 times the measured."}, "notes": ["BoltzTraP2 interpolated the bands from 1281 irreducible k-points. The sums over the Fermi surface are at 300 K, without spin–orbit coupling. The plasma frequency is Drude's, unscreened. All electrons are taken to have one mean free path λ, which isn't calculated. Correlations that make electrons heavier are left out.", "These are the figures of the magnetic order that is given, and can change much with that order.", "The remaining notes are on the crystal's structure and ground state.", "r²SCAN puts the magnetic metals Cr, Fe and Co too low in energy beside many of their compounds, so one that has been made can seem unstable, most of all where that element is among its competing phases.", "r²SCAN can give a metal moments that are too large, or that the real one lacks, and can choose the wrong order."], "caution": "The crystal's structure or ground state is in some doubt; see the notes after the results.", "structure": {"cell": {"a": 8.085, "b": 8.264, "c": 5.785}, "sites": [["Mn", "2a", 0, 0, 0], ["Mn", "4c", 0.2495, 0, 0.2528], ["Fe", "2a", 0, 0, 0.5118], ["Fe", "2b", 0.5, 0, -0.0139], ["Fe", "2b", 0.5, 0, 0.5055], ["Fe", "4c", 0.2533, 0, 0.7406], ["Fe", "4d", 0, 0.2479, 0.2558], ["Fe", "4e", 0.5, 0.2554, 0.7471], ["Fe", "8f", 0.2494, 0.2489, -0.0017]], "relaxed_in": "r²SCAN", "starting_structure": "a calculated one from the Alexandria database"}, "values": {"plasma_frequency_eV": 3.64, "rms_fermi_velocity_1e5_m_per_s": 2.91, "resistivity_times_mean_free_path_1e-16_ohm_m2": 13.7, "lowest_plasma_frequency_eV": 3.45, "highest_plasma_frequency_eV": 3.86, "resistivity_times_mean_free_path_along_best_axis_1e-16_ohm_m2": 12.9, "resistivity_times_mean_free_path_along_worst_axis_1e-16_ohm_m2": 15.2, "spin_polarisation_of_current_percent": 54}, "ground_state": {"method": "r²SCAN", "program": "dft", "energy_above_hull_meV_per_atom": 76, "magnetic_order": "ferrimagnetic"}, "notes_on_the_results": {"notes": ["The plasma frequency is 3.86 eV along b, 3.59 along c and 3.45 along a, with a root mean square of 3.64.", "The resistivity times λ is 12.9 × 10⁻¹⁶ Ω m² along c, 13.4 along b and 15.2 along a, with a harmonic mean of 13.7.", "The mean plasma frequency is 3.19 eV for the majority spin and 1.74 eV for the minority spin, which add in squares. In these sums the two spins have 0.20 and 0.52 states per eV and atom, with root-mean-square velocities of 4.88 and 1.64 × 10⁵ m/s. With one relaxation time, the current's spin polarisation is 54%, in favour of the majority spin.", "The remaining notes are on the crystal's structure and ground state.", "The crystal's relaxation moved far from the starting structure."]}, "run_times": {"this_property": ["r²SCAN single point with band energies, 16 runs (16 atoms, 500 k-points, spin-polarised): from 57 s (bands at 78 k-points) to 1.9 min (bands at 160 k-points) on 16 vCPUs, summing to 23 min.", "BoltzTraP2, band interpolation and Boltzmann transport, 4 runs (16 atoms, 24 bands): from 10 s (78 irreducible k-points) to 26 s (1,281 irreducible k-points) on 4 vCPUs (AMD EPYC), summing to 64 s.", "Together these used 6.3 vCPU-hours."]}}